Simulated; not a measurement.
{"step": "(CH3)3CNH2* → CH3C(CH2)(CH3)NH2* + H*", "covered_by": "acac*, 5 in the cell, or 3.1 a nm²", "abbreviations": {"acac": "acetylacetonate, C5H7O2"}, "face": "Ir(111)", "about": "Part of a network of reactions for the thermal atomic layer deposition of Ir on itself. The slab was cut from the crystal at rev-vdW-DF2's lattice (a = 3.859 Å), and is 11.1 Å thick, with its lowest 67% of atoms held. In rev-vdW-DF2's tests of this slab with Cl, CO and an adatom, a finer k-mesh than the energies' moved an energy of adsorption by up to 0.02 eV (1.0%), a wider cell (where the site was the same) by 0.05 eV (2.3%), and more held layers by 0.06 eV (2.9%), where the percentages are of those energies' mean size.", "method": "Plane-wave PAW DFT in our DFT code. rev-vdW-DF2 made the structures and vibrations, from starts that learned potentials proposed, and r²SCAN+rVV10, optB88-vdW and RPBE are single points on those structures. optB88-vdW is close kin to rev-vdW-DF2, so their agreement shows little. RPBE has no dispersion, so it binds large fragments too weakly, to the slab and to each other. A star marks what is adsorbed. Energies are electronic, with no zero-point energy unless they say so. PET-MAD ran with D3 dispersion. The slab is Ir150, with its lowest 100 atoms held, in a cell of 1.61 nm² by 30 Å, with a dipole correction. Its k-mesh is 2×2 shifted for structures and 3×3 shifted for energies, which are extrapolated from a Gaussian smearing of 0.2 eV. Each energy had a search for lower electronic states. rev-vdW-DF2's also tested for a magnet, and the other methods have spin only where it found one. In a bond or a structure the slab's atoms are marked (s) and the layer's (l), and z is from the slab's highest atom under the layer alone. Atoms count as bonded within 1.22 times the sum of their covalent radii plus 0.1 Å, and hollows of different stacking aren't told apart. Wavenumbers are with the slab held still, so by the reduced mass the stretch of a bond to one of its atoms is too low, by up to about half where that atom is much the lighter. The layer is held still too, so the stretch of a heavy atom's bond to one of its light atoms can be several times too low. The layer's copies are spectators, and whatever the equation names is added to them. Every structure has that same count, which stay whole on the slab but are arranged anew, and its energy is taken against the layer alone, as its own search arranged it, which needn't be the lowest way. What is added can squeeze the spectators into the rest of a small cell, which can cost more than on a wide face at this coverage. Only a metal atom that is added, bare or in a complex, may bond to spectators, and not if one of its ligands is their like. Any other bond to one counts as another species, and so as another step. Whether such a layer would form, or last at a process's temperature, isn't tested here. Each reactant and product is at its lowest found, in a cell of its own with the whole layer.", "the_layer_alone_in_rev-vdW-DF2": {"copies_by_their_bonds": {"C to 1 Ir; O to 1 Ir (×2)": 3, "C to 1 Ir (×2); O to 1 Ir (×2)": 2}}, "search": "The learned potential PET-MAD began 18 scans and 40 guesses with the bonds half made, tried tops in 64 further arrangements of the spectators, and refined the lowest. DFT tried 2 of its lowest paths, and a lower one may exist. Moves between sites, of the spectators too, are taken to be faster than the step.", "known_errors": ["Against 15 barriers of small molecules on Ru, Rh, Ir and NiAl, derived from measurements (three are those of functionals that match molecular beams, one of them RPBE), the mean absolute error was 0.41 eV (46% of the mean size) in rev-vdW-DF2, 0.50 (55%) in r²SCAN+rVV10, 0.35 (39%) in optB88-vdW and 0.16 (18%) in RPBE. On average rev-vdW-DF2 put the 7 from the gas 0.56 eV (77%) too low, the 5 splittings on the surface 0.29 eV (31%) too low and the 3 recombinations 0.28 eV (22%) too high. In rev-vdW-DF2, 29 differences between them of over 0.2 eV (0.87 on average) were 58% off, and 86% had the right sign. So rev-vdW-DF2 missed our pass mark (0.2 eV and 25%, with differences under 50% off and 85% right in sign). RPBE met it. Trends between faces are barely tested. No measured case had a halogen, a precursor or a large ligand, or was on Mo or a silicide.", "That check is of clean faces. Among spectators only two values were checked, water's binding among O on Ru and CO's barrier to burning among O on Rh (with 0.44 of a layer, against the measured 0.5), and the mean absolute error was 0.18 eV (20% of the mean size) in rev-vdW-DF2, 0.33 (37%) in r²SCAN+rVV10, 0.18 (21%) in optB88-vdW and 0.27 (30%) in RPBE. These are too few for a pass.", "A lower arrangement may exist. A fragment that is no step's reactant has seldom had such a start.", "Of 161 random states and tops on covered faces, a search twice as long from another seed found one lower by over 0.1 eV for 29 (18%), by 1.12 eV at most, and only a higher one for 25. It found one for 1 of the 2 that had none.", "In 14 random cases with no spin in the narrower cells, VASP's r²SCAN+rVV10 gave the saddles' heights over their two ends within 0.008 eV of this program's on average (1.0% of their mean size), and 0.04 eV at worst."], "outcome": "The top is a saddle that was converged on DFT's forces, with a negative curvature along its mode. DFT relaxations from its two sides gave the structures before and after it. Those could stop at 0.05 eV/Å, so either may be a shelf and no true minimum.", "top_above_the_reactants_eV": {"covered": {"rev-vdW-DF2": 0.66, "r²SCAN+rVV10": 0.56, "optB88-vdW": 0.78, "RPBE": 0.76, "range": "0.22 eV, 32% of their mean size (0.22 eV without RPBE)"}, "clean": {"rev-vdW-DF2": 0.63, "r²SCAN+rVV10": 0.56, "optB88-vdW": 0.75, "RPBE": 0.9}}, "top_above_the_free_molecule_eV": {"covered": {"r²SCAN+rVV10": -0.14, "optB88-vdW": 0.34, "RPBE": 2.88, "signs": "differ"}, "clean": {"rev-vdW-DF2": -0.94, "r²SCAN+rVV10": -1.27, "optB88-vdW": -0.87, "RPBE": 0.47}}, "rise_of_the_top_from_the_clean_face_eV": {"r²SCAN+rVV10": 1.13, "optB88-vdW": 1.2, "RPBE": 2.41, "signs": "agree"}, "rates": {"about": "By transition-state theory, at kT/h over the highest in free energy of the top and the two sides, with no tunnelling, diffusion or count of equivalent paths. Where two fragments meet, a constant is per site, and is to be multiplied by both coverages. The adsorbate's atoms vibrate harmonically on a rigid slab, with imaginary modes and those under 50 cm⁻¹ raised to that, which understates the entropy of what is loosely bound. They leave out the layer's own vibrations and the entropy of its arrangements. The products apart have no energy here, so no rise to them is counted.", "°C": [200, 300, 400], "forward": {"rev-vdW-DF2_zero_point_change_to_the_top_eV": -0.14, "rev-vdW-DF2_prefactor_over_the_top_at_300_°C_per_s": "3.7e+12", "log10_rate_constant_per_s": {"rev-vdW-DF2": [7.1, 8.1, 8.8], "r²SCAN+rVV10": [8.1, 8.9, 9.5], "optB88-vdW": [5.8, 7.0, 7.9], "RPBE": [6.0, 7.2, 8.0], "range": [2.3, 1.9, 1.6], "range_without_RPBE": [2.3, 1.9, 1.6]}}, "from_the_gas": {"about": "Of an ideal gas that is trapped at every collision, and then either leaves or takes this step, on 15 sites a nm². It assumes a free way to where the path begins, which may be a ready hole in the layer, so the real chance may be orders of magnitude lower.", "collisions_per_site_and_s_at_10_Pa": [9400.0, 8600.0, 7900.0], "log10_chance_per_collision_if_the_way_in_is_free": {"rev-vdW-DF2": [-8.3, -7.9, -7.6], "r²SCAN+rVV10": [-4.5, -4.7, -4.9], "optB88-vdW": [-9.6, -8.9, -8.5], "RPBE": [-36.6, -31.3, -27.5], "range": [32.1, 26.6, 22.6], "range_without_RPBE": [5.1, 4.2, 3.6]}}}, "in_rev-vdW-DF2": {"apart": {"(CH3)3CNH2*": "N to 1 Ir", "H*": "H to 1 Ir"}, "along_the_path": {"before": {"eV_against_the_top_on_the_structures_mesh": -0.57, "parting_C1–H2_Å": 1.11, "bonded": "N to 1 Ir"}, "top": {"eV_against_the_top_on_the_structures_mesh": 0.0, "parting_C1–H2_Å": 1.5, "bonded": "C to 1 Ir; H to 1 Ir; N to 1 Ir"}, "after": {"eV_against_the_top_on_the_structures_mesh": -0.31, "parting_C1–H2_Å": 2.19, "bonded": "C to 1 Ir; H to 3 Ir; N to 1 Ir"}}, "at_the_top": {"bonds_to_the_slab_Å": {"C1–Ir(s)": [2.26], "H2–Ir(s)": [1.66], "N14–Ir(s)": [2.15]}, "own_bonds_Å": {"C1–C5": 1.52, "C5–C6": 1.54, "C5–C10": 1.52, "C5–N14": 1.5}, "bader_charge_e": 0.24, "bader_charges_e": {"C1": -0.15, "C5": 0.33, "C6": 0.01, "C10": -0.0, "N14": -0.99}, "work_function_eV": {"the_layer_alone": 3.24, "with_it": 3.01}, "wavenumbers_cm-1": "867i 107 145 149 194 231 263 266 315 388 405 427 470 544 609 741 761 813 904 922 940 994 1051 1099 1129 1151 1192 1235 1333 1346 1362 1376 1405 1417 1439 1454 1516 1918 2825 2930 2964 2990 3014 3022 3025 3107 3126 3277", "to_the_nearest_spectators_Å": ["H16–O(l) 1.70", "H15–O(l) 1.95", "H13–H(l) 2.15"]}}, "notes": ["Some of the clean face's values are from a cell of another width.", "In RPBE the reactant lies above the free molecule at this structure, so barriers and rates from that state mean little there."], "doubts": ["The barrier to getting through the layer from the gas has no estimate here, and may be what limits this step."], "run_times": ["a search for a fragment's layers with the learned potential PET-MAD (276 atoms): 7,503 s on 16 vCPUs (AMD EPYC).", "anneals by molecular dynamics, and relaxations with a learned potential, and not DFT (220 atoms): 168 s on one shared H100.", "relaxations with a learned potential, and not DFT (220 atoms): 5 s on one shared H100.", "rev-vdW-DF2 relaxation of a slab in our DFT code, 5 runs (220 atoms): 433 to 1,723 s each on 16 vCPUs (AMD EPYC).", "a run of our DFT code that needed more memory (220 atoms): 724 s on 32 vCPUs (AMD EPYC).", "rev-vdW-DF2 single point on a slab in our DFT code, with a search for lower electronic states (220 atoms): 925 s on 60 vCPUs (Intel Xeon).", "a search for a fragment's poses with the learned potential PET-MAD (166 atoms): 1,036 s on 16 vCPUs (AMD EPYC).", "a search for a step's saddles with the learned potential PET-MAD, 2 runs (166 to 236 atoms): 1,853 to 4,535 s each on 16 vCPUs (AMD EPYC).", "a search for a fragment's poses among spectators with the learned potential PET-MAD (236 atoms): 2,018 s on 16 vCPUs (AMD EPYC).", "rev-vdW-DF2 search for a saddle and its ends in our DFT code, with the learned potential PET-MAD choosing the steps (236 atoms): 2,660 s on 16 vCPUs (AMD EPYC).", "rev-vdW-DF2 single point on a slab in our DFT code, with a search for lower electronic states, 2 runs (220 to 236 atoms): 1,184 to 3,268 s each on 32 vCPUs (Intel Xeon).", "r²SCAN+rVV10 single point on a slab in our DFT code, with a search for lower electronic states, 2 runs (220 to 236 atoms): 532 to 596 s each on 32 vCPUs (AMD EPYC, Intel Xeon).", "optB88-vdW single point on a slab in our DFT code, with a search for lower electronic states, 2 runs (220 to 236 atoms): 187 to 193 s each on 32 vCPUs (AMD EPYC, Intel Xeon).", "RPBE single point on a slab in our DFT code, with a search for lower electronic states, 2 runs (220 to 236 atoms): 128 to 165 s each on 32 vCPUs (AMD EPYC, Intel Xeon).", "rev-vdW-DF2 single point on a slab in our DFT code, with a search for lower electronic states (220 atoms): 176 s on 16 vCPUs (AMD EPYC).", "rev-vdW-DF2 force constants of an adsorbate by finite differences in our DFT code, 3 runs (236 atoms): 1,784 to 4,246 s each on 16 vCPUs (Intel Xeon)."]}